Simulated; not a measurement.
{"formula": "Ti2NiPd6", "space_group": "Fmmm", "property": "orbital make-up of the electronic states", "method": {"name": "r²SCAN, with Löwdin's projections of the states", "program": "our DFT code", "known_error": "In our tests on 61 crystals, our DFT code and VASP agreed within 0.05 eV on a centre and 1 point on a share nine times in ten, but another choice of orbitals often changes a share by 10 to 60% of itself, and typically moves a centre by 0.1 eV, or by 0.3 for an early metal's d and 0.7 for a metal's p."}, "notes": ["Our DFT code projects the states on free atoms' orbitals, made orthogonal by Löwdin's method, and our own script averages over energy, so counts and shares are approximate.", "A shell's centre is the mean energy of the middle 80% of its filled states, over all its element's atoms, and its marks are the means around their 10% and 90% points. Its count includes its share of the bonds, so a formally empty shell has one too.", "Energies are from the Fermi level, and states are counted down to −12 eV, or −17 for Ti 3d. A shell may have gaps between its marks, so its centre is a mean and needn't be a level. Weight in a distant band can pull a mark far out, and the centre too.", "Densities of states are of both spins, and are converged to about 5%, except beside narrow peaks and in dips. Those at the Fermi level are averaged over about 0.1 eV, so beside a steep edge they take in its tail.", "The rest of the states lies in shells that aren't named, such as most elements' outer s, or in no orbital, as between the atoms. Most metals' empty p shells aren't projected on, so their neighbours' counts and shares take in part of that weight."], "structure": {"cell": {"a": 3.939, "b": 11.153, "c": 11.901}, "sites": [["Ti", "8i", 0, 0, 0.3535], ["Ni", "4a", 0, 0, 0], ["Pd", "8h", 0, 0.3363, 0], ["Pd", "16m", 0, 0.1526, 0.1693]], "relaxed_in": "r²SCAN", "starting_structure": "a calculated one from the Alexandria database"}, "values": {"filled_shells": {"Ti 3d": {"electrons_per_atom": 2.7, "centre_eV": -2.94, "lower_mark_eV": -5.1, "upper_mark_eV": -0.7}, "Ni 3d": {"electrons_per_atom": 8.9, "centre_eV": -1.77, "lower_mark_eV": -3.9, "upper_mark_eV": -0.8}, "Pd 4d": {"electrons_per_atom": 9.3, "centre_eV": -3.36, "lower_mark_eV": -5.1, "upper_mark_eV": -1.5}}, "states_at_the_fermi_level_per_eV_per_atom": 0.3, "mean_states_per_eV_per_atom_in_ranges_from_the_fermi_level": {"−1.5 to 0 eV": 0.89, "−0.3 to 0 eV": 0.37, "0 to 0.3 eV": 0.32, "0 to 1.5 eV": 0.91}, "shares_at_the_fermi_level_percent": {"Ti 3d": 33, "Pd 4d": 32, "Ni 3d": 8, "the rest": 27}, "states_at_the_fermi_level_per_eV_per_atom_of_its_element": {"Ti 3d": 0.45, "Ni 3d": 0.22, "Pd 4d": 0.14}}, "ground_state": {"method": "r²SCAN", "program": "our DFT code", "energy_above_hull_meV_per_atom": 51, "magnetic_order": "none"}, "notes_on_the_results": {"notes": ["Within 1.5 eV of the Fermi level the density of states, per eV and atom and averaged over about 0.1 eV, is highest (1.49) at −1.20 eV. Within 1.5 eV of the Fermi level it is lowest (0.27) at +0.10 eV."]}, "run_times": {"this_property": ["Our DFT code, r²SCAN single point with density of states (9 atoms, 10×10×10 k-mesh, 19×19×19 k-mesh for the density of states): 77 s on 16 vCPUs (AMD EPYC)."]}}